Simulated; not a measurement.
{"formula": "RhIrO4", "space_group": "Cmmm", "property": "relaxed structure and formation energy", "method": {"name": "r²SCAN", "program": "our DFT code", "known_error": "On oxides and halides in our tests, it missed measured formation enthalpies by 0.07 eV per atom and volumes by 1% on average. Its competing phases and elements may have used one too. Put on one zero, their energies agreed within 0.13 meV per atom in nine of ten, but about one magnetic run in fifty ended in another state."}, "notes": ["A learned potential took the relaxation's first steps, and DFT finished it. No distortion of lower symmetry was looked for, except any that an order of spins or orbitals brings, so the crystal may be unstable against one.", "The values with spin–orbit coupling rest on a further run, with no atom moved and the spins started along c. All the others leave it out. In our tests on six compounds, our DFT code and VASP differed by 0.01 eV per atom on average in the coupling's effect on the formation energy.", "The hull is built from a list of measured and predicted phases of these elements, in the same method. Most of those were relaxed by a learned potential and then loosely by DFT, which in a few left the potential's cell as it was.", "In our tests the cohesive energies of 22 transition metals missed by 0.4 eV per atom on average, and a compound carries its elements' errors in proportion.", "The states at the Fermi level are averaged over about 0.1 eV.", "A label such as O1 counts that element's sites, in the structure's order.", "The formation energy is relative to fcc Rh, fcc Ir and O₂ molecules.", "Our list of phases has no other structure of this formula, so none was compared.", "Without a U, r²SCAN can turn an insulating oxide or halide with moments into a metal.", "r²SCAN can give a metal moments that are too large, or that the real one lacks, and can choose the wrong order."], "structure": {"cell": {"a": 6.321, "b": 6.378, "c": 3.128}, "sites": [["Rh", "2a", 0, 0, 0], ["Ir", "2c", 0.5, 0, 0.5], ["O", "4h", 0.1957, 0, 0.5], ["O", "4i", 0, 0.31, 0]], "relaxed_in": "r²SCAN", "before_relaxation": {"source": "a calculated one from the Open Quantum Materials Database", "space_group": "Cmmm", "cell": {"a": 6.351, "b": 6.403, "c": 3.142}, "sites": [["Rh", "2a", 0, 0, 0], ["Ir", "2c", 0.5, 0, 0.5], ["O", "4h", 0.1956, 0, 0.5], ["O", "4i", 0, 0.3099, 0]]}}, "values": {"formation_energy_eV_per_atom": -0.981, "energy_above_hull_meV_per_atom": 0, "cohesive_energy_eV_per_atom": 4.97, "band_gap_eV": 0.0, "states_at_fermi_level_per_eV_per_atom": 0.4, "unenhanced_sommerfeld_coefficient_mJ_per_K2_per_mol_of_atoms": 0.93, "density_g_per_cm3": 9.46, "volume_Å3_per_atom": 10.51, "magnetic_order": "antiferromagnetic", "kind_of_order_is_decided_in_this_method": true, "net_moment_μB_per_formula_unit": 0.0, "formation_energy_with_spin_orbit_eV_per_atom": -1.001, "band_gap_with_spin_orbit_eV": 0.0, "states_at_fermi_level_with_spin_orbit_per_eV_per_atom": 0.4, "dimensions_of_bonding": 3, "is_polar": false, "nearest_neighbours_Å": {"Ir–O": 1.92, "Rh–O": 1.98}, "neighbours": {"Rh": "6 O (2 at 1.98 and 4 at 1.99 Å) [RhO₆ octahedron, angles 77 to 103°]", "Ir": "6 O (2 at 1.92 and 4 at 1.98 Å) [IrO₆ octahedron, angles 76 to 104°]", "O1": "1 Ir at 1.92 Å and 2 Rh at 1.99 Å", "O2": "1 Rh at 1.98 Å and 2 Ir at 1.98 Å"}, "shortest_distances_of_other_pairs_Å": {"Rh–Rh": 3.13, "Ir–Ir": 3.13, "Rh–Ir": 3.53}, "lowest_mixture_of_other_formulas": [{"formula": "Rh2IrO6", "space_group": "P4_2/mnm", "share_of_atoms": 0.75, "formation_energy_eV_per_atom": -0.979, "structure_is_by_analogy": true}, {"formula": "IrO2", "space_group": "P4_2/mnm", "share_of_atoms": 0.25, "formation_energy_eV_per_atom": -0.949, "structure_is_from": "the Materials Project"}], "energy_above_that_mixture_meV_per_atom": -9}, "notes_on_the_results": {"notes": ["Through its 6 O, Rh shares edges with 2 Rh, and corners with 8 Ir. Through its 6 O, Ir shares edges with 2 Ir, and corners with 8 Rh.", "The relaxed crystal is itself among the listed phases, one from OQMD.", "Spin–orbit coupling takes its largest spin moment from 0.19 to 0.13 μB."]}, "run_times": {"relaxation_and_ground_state": ["The learned potential PET-MAD, first guess at the structure, which DFT may not use (6 atoms): 21 s on 4 vCPUs (Intel Xeon).", "Our DFT code, r²SCAN single point, 11 runs: from 8 s (6 atoms, 448 k-points, light settings) to 20 s (6 atoms, 1,440 k-points, spin-polarised) on 4 vCPUs (AMD EPYC), summing to 2.4 min.", "Our DFT code, r²SCAN single point, 2 runs (12 atoms, spin-polarised): 9 s (224 k-points, light settings) and 13 s (720 k-points) on 16 vCPUs (AMD EPYC).", "Our DFT code, r²SCAN relaxation (6 atoms, 600 k-points, 6 steps): 14 s on 4 vCPUs (AMD EPYC).", "Our DFT code, r²SCAN relaxation, 3 runs (5 steps): from 11 s (6 atoms, 1,440 k-points) to 18 s (12 atoms, 720 k-points, spin-polarised) on 16 vCPUs (AMD EPYC), summing to 46 s.", "Our DFT code, r²SCAN single point with band energies (12 atoms, 720 k-points, bands at 310 k-points, spin-polarised): 33 s on 16 vCPUs (AMD EPYC).", "Our DFT code, r²SCAN single point with density of states (12 atoms, 245 k-points, 1,960-point k-mesh for the density of states, spin-polarised): 12 s on 16 vCPUs (AMD EPYC).", "Our DFT code, r²SCAN+SOC single point with density of states (12 atoms, 245 k-points, 1,960-point k-mesh for the density of states): 2.5 min on 16 vCPUs (AMD EPYC).", "Together these used 82 vCPU-minutes."]}}